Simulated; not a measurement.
{"formula": "BaAl2TiO6", "space_group": "C2/c", "property": "electric field gradients and quadrupole couplings", "method": {"name": "r²SCAN", "program": "dft", "known_error": "In our tests on 74 crystals, 83 quadrupole couplings of various elements lay typically 10% from the measured ones, and within 25% four times in five, though small ones can be far off."}, "notes": ["The gradients are for atoms at rest. Vzz is the tensor's principal value of largest size. A coupling is the size of eQVzz/h, for the isotope's tabulated quadrupole moment Q (Stone, IAEA, INDC(NDS)-0833, 2021). A site's number counts its element's sites in the structure's order.", "The remaining notes are on the crystal's structure and ground state.", "In a wide-gap oxide of Ti, V, Nb, Ta, Mo or W, the gap in r²SCAN is typically 0 to 15% below the measured edge of absorption, by our tests."], "caution": "Some of these results are doubtful; see the notes after them.", "values": {"sites": {"Ba": {"Vzz_1e21_V_per_m2": 15.0, "asymmetry": 0.06, "isotope": "137Ba", "quadrupole_coupling_size_MHz": 85.4, "highest_NQR_line_MHz": 42.7}, "Al": {"Vzz_1e21_V_per_m2": 0.73, "asymmetry": 0.5, "Vzz_axis": "at 24° to its shortest bond (to O)", "isotope": "27Al", "quadrupole_coupling_size_MHz": 2.6, "highest_NQR_line_MHz": 0.748}, "Ti": {"Vzz_1e21_V_per_m2": -5.73, "asymmetry": 1.0, "isotope": "49Ti", "quadrupole_coupling_size_MHz": 34.2, "highest_NQR_line_MHz": 6.55}, "O1": {"Vzz_1e21_V_per_m2": 2.2, "asymmetry": 0.92, "isotope": "17O", "quadrupole_coupling_size_MHz": 1.36, "highest_NQR_line_MHz": 0.365}, "O2": {"Vzz_1e21_V_per_m2": 4.02, "asymmetry": 0.58, "isotope": "17O", "quadrupole_coupling_size_MHz": 2.49, "highest_NQR_line_MHz": 0.705}, "O3": {"Vzz_1e21_V_per_m2": 2.27, "asymmetry": 0.3, "isotope": "17O", "quadrupole_coupling_size_MHz": 1.41, "highest_NQR_line_MHz": 0.414}}}, "structure": {"cell": {"a": 8.602, "b": 11.494, "c": 6.236, "beta": 114.41}, "sites": [["Ba", "4e", 0, 0.1068, 0.25], ["Al", "8f", 0.122, 0.4285, 0.1552], ["Ti", "4e", 0, 0.7935, 0.25], ["O", "8f", 0.0772, 0.2829, 0.0277], ["O", "8f", 0.1206, 0.4598, 0.447], ["O", "8f", 0.1457, 0.0987, 0.7201]], "relaxed_in": "r²SCAN", "starting_structure": "a calculated one from the Alexandria database"}, "ground_state": {"method": "r²SCAN", "program": "dft", "energy_above_hull_meV_per_atom": 114, "magnetic_order": "none"}, "notes_on_the_results": {"notes": ["By Löwdin's projections, Al's p orbital along the axis of Vzz holds 0.41 electrons, and the two across it 0.42 each on average. These counts move charge from anions to cations, so they compare only between sites with like neighbours, and to about 0.03 electron. In our tests an imbalance of under 0.2 electron followed the gradient poorly.", "Where the asymmetry is near 1, Vzz's sign and axis say little."]}, "run_times": {"this_property": ["r²SCAN single point with electric field gradients (20 atoms, 150 k-points): 8 s on 16 vCPUs (AMD EPYC).", "r²SCAN single point (20 atoms, 150 k-points): 13 s on 16 vCPUs (AMD EPYC).", "Together these used 5.6 vCPU-minutes."]}}